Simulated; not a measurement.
{"formula": "KPdPS4", "space_group": "I4/mcm", "property": "orbital make-up of the electronic states", "method": {"name": "r²SCAN+rVV10, with Löwdin's projections of the states", "program": "our DFT code", "known_error": "In our tests on 61 crystals, our DFT code and VASP agreed within 0.05 eV on a centre and 1 point on a share nine times in ten, but another choice of orbitals often changes a share by 10 to 60% of itself, and typically moves a centre by 0.1 eV, or by 0.3 for an early metal's d and 0.7 for a metal's p."}, "notes": ["Our DFT code projects the states on free atoms' orbitals, made orthogonal by Löwdin's method, and our own script averages over energy, so counts and shares are approximate.", "A shell's centre is the mean energy of the middle 80% of its filled states, over all its element's atoms, and its marks are the means around their 10% and 90% points. Its count includes its share of the bonds, so a formally empty shell has one too.", "Energies are from the valence-band top, and states are counted down to −12 eV, or −17 for K 3p, P 3p and S 3p. A shell may have gaps between its marks, so its centre is a mean and needn't be a level. Weight in a distant band can pull a mark far out, and the centre too.", "The shares of the highest filled and the lowest empty state are means over any states that are degenerate with them. Those within 0.3 eV can differ, since a flatter band nearby can outweigh that state.", "The rest of the states lies in shells that aren't named, such as most elements' outer s, or in no orbital, as between the atoms. Most metals' empty p shells aren't projected on, so their neighbours' counts and shares take in part of that weight.", "The remaining notes are on the crystal's structure and ground state.", "The gap in r²SCAN+rVV10 is typically 20 to 30% too narrow, by our tests."], "values": {"filled_shells": {"K 3p": {"electrons_per_atom": 6.0, "centre_eV": -12.96, "lower_mark_eV": -13.3, "upper_mark_eV": -12.7}, "Pd 4d": {"electrons_per_atom": 8.9, "centre_eV": -2.07, "lower_mark_eV": -4.7, "upper_mark_eV": -0.5}, "P 3p": {"electrons_per_atom": 2.8, "centre_eV": null, "lower_mark_eV": null, "upper_mark_eV": -4.1}, "S 3p": {"electrons_per_atom": 4.6, "centre_eV": -2.91, "lower_mark_eV": -6.1, "upper_mark_eV": -0.7}}, "shares_within_0.3_eV_of_the_valence_band_top_percent": {"S 3p": 62, "Pd 4d": 37, "the rest": 2}, "shares_within_0.3_eV_of_the_conduction_band_bottom_percent": {"S 3p": 52, "Pd 4d": 35, "P 3p": 2, "the rest": 12}, "shares_of_the_highest_filled_state_percent": {"S 3p": 67, "Pd 4d": 32, "the rest": 1}, "shares_of_the_lowest_empty_state_percent": {"S 3p": 50, "Pd 4d": 36, "P 3p": 1, "the rest": 13}}, "structure": {"cell": {"a": 7.76, "c": 12.323}, "sites": [["K", "4a", 0, 0, 0.25], ["Pd", "4d", 0, 0.5, 0], ["P", "4b", 0, 0.5, 0.25], ["S", "16l", 0.1418, 0.6418, 0.1412]], "relaxed_in": "r²SCAN+rVV10", "starting_structure": "a calculated one from the Open Quantum Materials Database"}, "ground_state": {"method": "r²SCAN+rVV10", "program": "our DFT code", "energy_above_hull_meV_per_atom": 0, "magnetic_order": "none"}, "notes_on_the_results": {"notes": ["Part of P 3p lies far down, among the s bands, which pull its lower mark down to −13.6 eV, and can pull its centre too, which comes out at −8.05 eV, so neither is given as a value.", "The highest energy at which K 3p holds most of the states is −12.57 eV, and the next band begins 3.60 eV above that."]}, "run_times": {"this_property": ["Our DFT code, r²SCAN+rVV10 single point with density of states (14 atoms, 4×4×4 k-mesh, 9×9×9 k-mesh for the density of states): 19 s on 16 vCPUs (Intel Xeon)."]}}